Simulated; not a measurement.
{"formula": "AuO", "space_group": "P2_1/c", "property": "effective masses", "method": {"name": "r²SCAN+rVV10 without spin–orbit coupling or phonons, as the bare bands' conductivity masses, averaged over each edge's carriers at 300 K", "program": "The DFT code and BoltzTraP2 26.3.1", "known_error": "We have no test on the edges of a gap that may lie between d levels, whose masses depend strongly on the functional."}, "notes": ["The layers lie in the bc plane.", "A carrier's mass is the harmonic mean over directions.", "The distance to the next band is the least at one k-point, among the states within 0.1 eV of the edge.", "Coordinates of k are in the reciprocal axes of the conventional cell."], "caution": "Some of these results are doubtful; see the notes after them.", "values": {"electron_mass_mₑ": 2.8, "electron_masses_by_direction_mₑ": {"along b": 2.0, "at 4° from c": 2.2, "at 4° from the normal to the bc plane": 7.9}, "electron_mass_within_layers_mₑ": 2.1, "electron_density_of_states_mass_mₑ": 3.6, "effective_density_of_conduction_states_at_300_K_per_cm3": 1.7e+20, "conduction_bottom_at": "zone-boundary point k = (0.5, 0, 0)", "distance_to_the_next_conduction_band_eV": 0.6, "hole_mass_mₑ": 0.68, "hole_masses_by_direction_mₑ": {"along [10−1]": 0.38, "along b": 0.68, "at 27° from the normal to the bc plane": 3.2}, "hole_mass_within_layers_mₑ": 0.55, "hole_density_of_states_mass_mₑ": 1.0, "effective_density_of_valence_states_at_300_K_per_cm3": 2.6e+19, "valence_top_at": "zone-boundary point k = (0.5, 0, 0)", "distance_to_the_next_valence_band_eV": 0.5}, "structure": {"cell": {"a": 3.267, "b": 6.794, "c": 5.356, "beta": 102.6}, "sites": [["Au", "4e", 0.0267, 0.0708, 0.2834], ["O", "4e", 0.18, 0.1671, 0.933]], "relaxed_in": "r²SCAN+rVV10", "starting_structure": "a calculated one from the Open Quantum Materials Database"}, "ground_state": {"method": "r²SCAN+rVV10", "program": "dft", "energy_above_hull_meV_per_atom": 74, "magnetic_order": "none"}, "notes_on_the_results": {"notes": ["The gap of these bands, 0.63 eV, is well under HSE06's with spin–orbit coupling, 1.18, so their edges may be other states than the real ones, or have other shapes.", "The remaining notes are on the crystal's structure and ground state.", "Another structure of this formula, one built by analogy with a form of AgO, in space group P2_1/c too but with its atoms arranged differently, lies 51 meV per atom below the crystal.", "In our tests on compounds of Rh, Ir, Pd, Pt or Au with oxygen or a halogen, so narrow a gap in r²SCAN+rVV10 was typically 45 to 65% narrower than HSE06's, which may itself be too wide."]}, "run_times": {"this_property": ["r²SCAN+rVV10 single point with band energies, 5 runs (8 atoms, 216 k-points): from 7 s (bands at 140 k-points) to 15 s (bands at 320 k-points) on 16 vCPUs (Intel Xeon), summing to 49 s.", "BoltzTraP2, band interpolation and Boltzmann transport (8 atoms, 4 bands, 649 irreducible k-points): 8 s on 4 vCPUs (Intel Xeon).", "Together these used 14 vCPU-minutes."]}}